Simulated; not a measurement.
{"formula": "Ba3Te2O9", "space_group": "P6_3/mmc", "property": "point defect", "of": {"defect": "N on O's site", "site": ["O", "6h", 0.8572, 0.7144, 0.25]}, "method": {"name": "r²SCAN supercell at one k-point, searched from several starting structures in PBEsol, corrected for its size, and set against HSE06's band edges", "program": "VASP 6.6.1, with our DFT code for the band edges and the permittivity, and pydefect 0.10.1 for the correction", "known_error": "Twenty-four acceptors' levels were 0.26 eV from measured ones on average, and mostly too deep; formation energies were 0.5 eV off for Schottky and Frenkel pairs, nearly all in halides, and a like calculation of neutral oxygen vacancies was 0.8 eV off."}, "notes": ["N₂ and O₂ are taken as no richer than at 1000 K and 1 bar, and all else is at 0 K.", "The remaining notes are on the crystal's structure and ground state.", "The gap in r²SCAN is typically 20 to 30% too narrow, by our tests."], "caution": "Some of these results are doubtful; see the notes after them.", "structure": {"cell": {"a": 5.88, "c": 14.359}, "sites": [["Ba", "2c", "1/3", "2/3", 0.25], ["Ba", "4f", "1/3", "2/3", 0.5608], ["Te", "4e", 0, 0, 0.1495], ["O", "6h", 0.8572, 0.7144, 0.25], ["O", "12k", 0.1634, 0.3268, 0.0911]], "relaxed_in": "r²SCAN", "starting_structure": "a measured one from the Crystallography Open Database"}, "values": {"host_band_gap_eV": 4.49, "stable_charges": [1, 0, -1], "transition_levels": [{"charges": "+1/0", "above_valence_band_eV": 0.78, "below_conduction_band_eV": 3.71}, {"charges": "0/-1", "above_valence_band_eV": 2.29, "below_conduction_band_eV": 2.2}], "formation_energy_with_fermi_level_at_valence_band_top_eV": {"+1": 3.49, "0": 4.27, "-1": 6.57}, "formation_energy_with_fermi_level_in_mid_gap_eV": 4.27, "growth_for_these_energies": {"favours_the_defect": "most", "chemical_potentials_from_elements_at_0_K_eV": {"N": -1.03, "O": -1.32}, "in_equilibrium_with": ["N₂ gas at 1000 K and 1 bar", "solid Ba₃TeO₆ (structure by analogy)", "solid BaTeO₃ from the Materials Project"]}, "unpaired_electrons": {"+1": 0, "0": 1, "-1": 0}, "capture_of_a_carrier": {"charge_before": -1, "captures": "hole", "zero_phonon_line_eV": 2.3, "relaxation_energy_eV": 1.07, "mean_phonon_energy_meV": 52, "huang_rhys_factor": 20.8, "classical_barrier_to_nonradiative_capture_eV": 0.35, "emission_peak_if_radiative_eV": 1.22, "emission_width_at_300_K_eV": 0.64}}, "ground_state": {"method": "r²SCAN", "program": "our DFT code", "energy_above_hull_meV_per_atom": 0, "magnetic_order": "none"}, "notes_on_the_results": {"notes": ["Charges from +1 to −1 were calculated, in a supercell of 84 atoms whose images lie 10.2 Å apart. There, at one mean-value k-point, away from Γ, VASP relaxed eight defect structures with PBEsol, and then, with r²SCAN, the best at each charge that the defect held. A relaxation stops, often at its first step in the second functional, once it is predicted to gain under 4 meV more in the first or 8 meV in the second, and that gain is counted. One that runs out of steps may have up to 50 meV left. The size correction (after Kumagai and Oba) uses a static permittivity of 15.2 to 17.3 by axis. Of two sites it is on the one that is lowest at a charge of −1, by 0.59 eV in PBEsol. Its other charges were started only there, and on another site its levels may differ.", "Aligned by the mean electrostatic potential, HSE06's valence-band top lies 0.84 eV below r²SCAN's, and its conduction-band bottom 0.31 eV above r²SCAN's, whose gap is 3.34 eV with the supercell's settings. These values leave out spin–orbit coupling, which hardly changes the ground state's gap. Unless it is said below, a deep level stays put while those edges move, so its depth changes by that edge's shift.", "At a charge of −1, it has 2 Te at 2.02 Å and 2 Ba at 2.91 Å, where O had 2 Te at 2.05 Å and 2 Ba at 2.95 Å. At a charge of 0, with one unpaired electron and 75% of the atoms' spin on one N, it has 2 Te at 2.10 Å, 2 O at 2.55 Å and 2 Ba at 3.00 Å, where O had 2 Te at 2.05 Å, 2 O at 2.52 Å and 2 Ba at 2.95 Å. At a charge of +1, it has 1 O at 1.64 Å, 2 Te at 2.03 Å and 1 Ba at 2.67 Å, where O had 2 Te at 2.05 Å and 2 Ba at 2.95 Å (of which 1 Ba is now 3.65 Å away), and lies 0.7 Å off the site.", "At a charge of −1 the defect can capture a hole from the valence-band top, which frees 2.30 eV. The atoms then move, by 3.1 amu^½ Å in mass-weighted distance, and give 1.07 eV to phonons, so the emission peaks at 1.22 eV. Of that relaxation, 0.38 eV is the correction for the cell's size, mostly for the ions' polarisation beyond it. The motion and its forces are only those within the cell. By the forces that set off that motion, the phonons' mean energy is 52 meV, and so the Huang–Rhys factor is 21. That makes the band 0.55 eV wide at half its height in the cold, and 0.64 eV at 300 K. The two states' parabolas cross 0.35 eV up, which is the classical barrier to capture without light. Any error in HSE06's gap passes into these energies. Stiff modes rule the phonons' mean energy, so the Huang–Rhys factor is a lower bound. The hole is taken from its band's edge, though by this method it first traps itself in this crystal, by 0.62 eV, which would lower the zero-phonon line by as much. In our tests in GaN, this method's emission peaks were 0.15 to 0.9 eV too low.", "The level (+1/0) lies inside r²SCAN's own valence band, and would leave the gap if it moved with that edge to HSE06's. Only the nearest neighbours are listed, so longer bonds may be left out. HSE06 often makes so wide a gap too narrow, by a few tenths of an eV or, in the widest, by over 2 eV, so levels may lie further from one edge or both than is given, and one just inside the true gap may be missed. The edges' error also passes into the formation energies of charged states, and of those with a shallow or localised carrier."]}, "run_times": {"this_property": ["Our DFT code, HSE06 single point with band energies (28 atoms, 32 k-points, bands at 1 k-point): 1.8 min on 16 vCPUs (AMD EPYC).", "Our DFT code, r²SCAN single point with band energies (28 atoms, 50 k-points, bands at 4 k-points): 19 s on 4 vCPUs (AMD EPYC).", "Our DFT code, r²SCAN DFPT Γ-point phonons, permittivity and Born charges with their ground state (28 atoms, 32 k-points, further k-points of its own for the field's response): 91 s on 16 vCPUs (AMD EPYC).", "pydefect, finite-size charge corrections, 8 runs: 2 to 3 s each on 4 vCPUs, summing to 18 s.", "Its runs, timed or not, include those on the perfect crystal, and any on an element, but not those behind its hull of competing phases."]}}